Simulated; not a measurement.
{"fragment": "CH2CCC", "formula": "C4H2", "face": "CoSi₂(110)", "about": "Part of a network of reactions for the thermal atomic layer deposition of CoSi2 on itself. The slab was cut from the crystal at rev-vdW-DF2's lattice (a = 5.349 Å), and is 7.6 Å thick, with its lowest 60% of atoms held and Co and Si outermost. In rev-vdW-DF2 its surface energy is 16% above that of the lowest face that was tried, (111), at chemical potentials midway between those of the film's equilibria with its two neighbouring solids. In rev-vdW-DF2's tests of this slab with Cl, CO and an adatom, a finer k-mesh than the energies' moved an energy of adsorption by up to 0.03 eV (1.8%), a wider cell (where the site was the same) by 0.02 eV (1.3%), and more held layers by 0.03 eV (1.8%), where the percentages are of those energies' mean size.", "method": "Plane-wave PAW DFT. rev-vdW-DF2 made the structures and vibrations, from starts that learned potentials proposed, and r²SCAN+rVV10, optB88-vdW and RPBE are single points on those structures. optB88-vdW is close kin to rev-vdW-DF2, so their agreement shows little, and RPBE has no dispersion, so it binds large fragments too weakly. A star marks what is adsorbed. Each fragment is alone in its cell on a clean face, where a film that grows is crowded and rough. Energies are electronic, with no zero-point energy unless they say so. The slab is Co30Si60, with its lowest 54 atoms held, in a cell of 1.21 nm² by 22.5 Å, with a dipole correction. Its k-mesh is 2×2 shifted for structures and 3×3 shifted for energies, which are extrapolated from a Gaussian smearing of 0.2 eV. Each energy had a search for lower electronic states. rev-vdW-DF2's also tested for a magnet, and the other methods have spin only where it found one. Free molecules and solids were relaxed in rev-vdW-DF2 too, in cells and meshes of their own, and each method has one cutoff for them and the slab. Atoms count as bonded within 1.22 times the sum of their covalent radii plus 0.1 Å, and hollows of different stacking aren't told apart. Wavenumbers are with the slab held still, so by the reduced mass the stretch of a bond to one of its atoms is too low, by up to about half where that atom is much the lighter.", "search": "The learned potential PET-MAD relaxed 112 starts, which were made by docking it at random sites. It then tried 64 changes to the lowest. Another learned potential relaxed 144 more starts. DFT relaxed 5 of the proposed structures.", "known_errors": ["Against 9 binding energies of H, O and small molecules on Ru, Rh and Ir, derived from measurements, the mean absolute error was 0.33 eV (29% of the mean size) in rev-vdW-DF2, 0.49 (43%) in r²SCAN+rVV10, 0.33 (29%) in optB88-vdW and 0.29 (25%) in RPBE. In rev-vdW-DF2, all of them were too strong. RPBE's error is mostly that of NH₃ and two alkanes, which it binds too weakly or not at all. In rev-vdW-DF2, 7 differences between them of over 0.2 eV (0.61 on average) were 25% off, and 100% had the right sign. So rev-vdW-DF2 missed our pass mark (0.2 eV and 25%, with differences under 50% off and 85% right in sign). Trends between faces are barely tested. No measured case had a halogen, a precursor or a large ligand, or was on Mo or a compound.", "A random 75 early fragments were searched again, about three times as hard and from another seed. In rev-vdW-DF2 that found a state over 0.1 eV lower (3% of a mean formation energy) in 6 of them, by at most 0.8 eV. The larger ones among them had had about 50 to 65 starts on PET-MAD, where later ones have 112."], "first_starts_that_became_something_else_on_PET-MAD": {"cyclo[C(CH2)CC]*": 2}, "formation_energy_eV": {"reaction": "4 CH4(g) → CH2CCC* + 7 H2(g)", "rev-vdW-DF2": 5.47, "r²SCAN+rVV10": 5.91, "optB88-vdW": 5.5, "RPBE": 6.72, "range": "1.25 eV, 21% of their mean size (0.44 eV without RPBE)", "signs": "agree"}, "in_rev-vdW-DF2": {"bonded": "C to 1 Co and 1 Si (×2); C to 1 Co", "bonds_to_the_slab_Å": {"C1–Co(s)": [1.94], "C1–Si(s)": [1.94], "C3–Si(s)": [1.93], "C3–Co(s)": [2.06], "C4–Co(s)": [2.1]}, "own_bonds_Å": {"C1–C2": 1.27, "C2–C3": 1.39, "C3–C4": 1.42, "C4–H5": 1.09, "C4–H6": 1.09}, "bader_charge_e": -1.63, "bader_charges_e": {"C1": -0.67, "C2": -0.31, "C3": -0.62, "C4": -0.11, "H5": 0.05, "H6": 0.04}, "work_function_eV": {"clean": 5.09, "with_it": 4.93}, "d_band_centre_of_the_bonded_atoms_when_clean_eV": -1.17, "largest_move_of_a_slab_atom_Å": 0.2, "wavenumbers_cm-1": "198 234 244 309 318 352 440 468 549 710 876 892 1057 1315 1434 1811 3026 3107", "poses_and_their_eV_above_it_on_the_structures_mesh": [["C to 1 Co and 1 Si (×2); C to 1 Co", 0.0], ["C to 1 Co and 1 Si (×2); C to 1 Si; C to 1 Co", 0.01], ["C to 1 Co and 1 Si (×2); C to 1 Co", 0.02], ["C to 1 Co and 1 Si (×2); C to 1 Si; C to 1 Co", 0.07], ["C to 1 Co and 2 Si; C to 1 Si; C to 1 Co and 1 Si; C to 1 Co", 0.13]], "structure_Å": "C1 0.00 0.00 1.10; C2 0.98 0.74 1.46; C3 1.91 1.76 1.46; C4 3.12 1.91 2.19; H5 3.43 1.11 2.87; H6 3.45 2.91 2.47; Co(s) -1.65 -0.12 0.09; Si(s) 0.24 -1.58 0.00; Co(s) 3.50 1.52 0.17; Si(s) 1.56 3.02 0.03"}, "run_times": ["a search for a fragment's poses with the learned potential PET-MAD (96 atoms): 614 s on 16 vCPUs (AMD EPYC).", "relaxations with a learned potential, and not DFT (96 atoms): 22 s on one shared H100.", "rev-vdW-DF2 relaxation of a slab, 6 runs (90 to 96 atoms): 25 to 110 s each on 16 vCPUs (AMD EPYC, Intel Xeon).", "rev-vdW-DF2 single point on a slab, with a search for lower electronic states, 4 runs (90 to 96 atoms): 28 to 544 s each on 16 vCPUs (AMD EPYC, Intel Xeon).", "r²SCAN+rVV10 single point on a slab, with a search for lower electronic states, 2 runs (90 to 96 atoms): 139 to 234 s each on 16 vCPUs (AMD EPYC, Intel Xeon).", "optB88-vdW single point on a slab, with a search for lower electronic states, 2 runs (90 to 96 atoms): 46 to 83 s each on 16 vCPUs (Intel Xeon).", "RPBE single point on a slab, with a search for lower electronic states, 2 runs (90 to 96 atoms): 34 to 50 s each on 16 vCPUs (AMD EPYC, Intel Xeon).", "rev-vdW-DF2 force constants of an adsorbate by finite differences in the DFT code (96 atoms): 2,400 s on 16 vCPUs (Intel Xeon)."]}